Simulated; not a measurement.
{"formula": "Ni13Al4Sb2Si2O28", "space_group": "C2/m", "property": "band gap", "method": {"name": "HSE06, without phonons or spin–orbit coupling, but for the values that name the coupling", "program": "dft", "known_error": "In our tests on 44 magnetic insulators of 3d metals, HSE06 missed the measured gap, mostly an edge of absorption, by 0.7 eV on average, and was usually too wide."}, "notes": ["The least direct gap is taken within one spin.", "Excitations within a partly filled d shell can absorb light far below this gap.", "That is with the moments along c, and is only an estimate, since a magnet's band edges may be other states in the two methods.", "Coordinates of k are in the reciprocal axes of the conventional cell.", "The remaining notes are on the crystal's structure and ground state.", "r²SCAN+U can choose the wrong magnetic order, or give one to a crystal that really has none."], "caution": "The crystal's structure or ground state is in some doubt; see the notes after the results.", "structure": {"cell": {"a": 5.371, "b": 22.493, "c": 8.696, "beta": 100.6}, "sites": [["Ni", "2a", 0, 0, 0], ["Ni", "4g", 0, 0.2872, 0], ["Ni", "4g", 0, 0.4279, 0], ["Ni", "8j", 0.2168, 0.1439, 0.6405], ["Ni", "8j", 0.222, 0.4305, 0.6454], ["Al", "8j", 0.2229, 0.2852, 0.6728], ["Sb", "4g", 0, 0.1402, 0], ["Si", "4i", 0.2349, 0, 0.6892], ["O", "4i", 0.068, 0, 0.3545], ["O", "4i", 0.3108, 0, 0.8795], ["O", "8j", 0.1066, 0.2773, 0.3652], ["O", "8j", 0.1555, 0.4401, 0.3848], ["O", "8j", 0.1675, 0.1492, 0.3996], ["O", "8j", 0.196, 0.2096, 0.1172], ["O", "8j", 0.1989, 0.0749, 0.1194], ["O", "8j", 0.2204, 0.3565, 0.1223]], "relaxed_in": "r²SCAN+U (U = 2.4 eV on Ni)", "starting_structure": "a calculated one from the Materials Project"}, "values": {"band_gap_eV": 3.69, "gap_type": "indirect", "valence_top_at": "zone-boundary point k = (0.5, 0.5, 0)", "conduction_bottom_at": "Γ", "least_direct_gap_eV": 3.89, "least_direct_gap_at": "zone-boundary point k = (0.5, 0.5, −0.5)", "band_gap_with_spin_orbit_eV": 3.69, "sizes_of_the_largest_moments_within_atomic_spheres_μB": {"Ni": 1.74, "O": 0.13}}, "ground_state": {"method": "r²SCAN+U", "program": "dft", "energy_above_hull_meV_per_atom": 40, "band_gap_eV": 2.67, "band_gap_with_spin_orbit_eV": 2.67, "magnetic_order": "ferrimagnetic", "kind_of_order_is_decided_in_this_method": false}, "notes_on_the_results": {"notes": ["Both edges belong to the minority spin.", "Spin–orbit coupling doesn't change the gap in r²SCAN+U on this structure, and so is taken not to change HSE06's.", "The remaining notes are on the crystal's structure and ground state.", "The magnetic order is undecided, since the lowest states are too close to rank with confidence."]}, "run_times": {"this_property": ["HSE06 single point with band energies (49 atoms, 15 k-points, bands at 7 k-points, spin-polarised): 2.0 min on 32 vCPUs (AMD EPYC)."]}}